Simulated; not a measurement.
{"formula": "Ga3AlN4", "space_group": "P-43m", "property": "second-order optical susceptibility", "method": {"name": "r²SCAN perturbation theory to third order, for the electrons at low frequency with the ions held", "program": "The DFT code, with our own scripts for the figures over directions", "known_error": "In our tests on 17 crystals with gaps over 1.5 eV in r²SCAN, a main entry was typically 15% from the one measured with infrared light and at worst 3 times it, in NaNO₂, and small entries were far rougher."}, "notes": ["The response has local fields but no excitons, and keeps r²SCAN's own gap, which is about 2.8 eV on its k-mesh, though a mesh can miss the band edges.", "d is half of χ⁽²⁾, in Voigt's notation with x, y and z along a, b and c. Symmetry, and Kleinman's at low frequency, gives the entries that aren't listed, and all change sign in the inverted crystal.", "A powder's d is Kurtz and Perry's root mean square over orientations, which ignores phase matching. The largest d is a size, without its sign.", "A direction in square brackets is a lattice vector's.", "The remaining notes are on the crystal's structure and ground state.", "The gap in r²SCAN is typically 20 to 30% too narrow, by our tests."], "structure": {"cell": {"a": 4.466}, "sites": [["Ga", "3c", 0, 0.5, 0.5], ["Al", "1a", 0, 0, 0], ["N", "4e", 0.2447, 0.2447, 0.2447]], "relaxed_in": "r²SCAN", "starting_structure": "a calculated one from the Open Quantum Materials Database"}, "values": {"powder_d_pm_per_V": 2.92, "largest_d_with_pump_and_harmonic_polarised_alike_pm_per_V": 3.98, "light_polarised_for_that_d": "along [111]", "d_pm_per_V": {"d14": 3.45}, "refractive_index": 2.263, "miller_ratio_pm_per_V": 0.042}, "ground_state": {"method": "r²SCAN", "program": "dft", "energy_above_hull_meV_per_atom": 12, "magnetic_order": "none"}, "notes_on_the_results": {"notes": ["Miller's ratio is the powder's d over the cube of the mean linear susceptibility. The run bounds its own numerical error at 0.01 pm/V in an entry of d.", "The remaining notes are on the crystal's structure and ground state.", "Another structure of this formula, one from the Materials Project in space group Pm, lies 8 meV per atom below the crystal."]}, "run_times": {"this_property": ["r²SCAN DFPT Raman tensors and χ⁽²⁾ with their ground state (8 atoms, 5×5×5 k-mesh, 7×7×7 k-mesh for the density and further k-points of its own for the field's response): 27 s on 16 vCPUs (AMD EPYC)."]}}